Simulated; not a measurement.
{"material": "amorphous SiO₂/largely crystalline HfO₂ with an oxide layer of 50% Dy and 50% Li", "family": "dipole layers between amorphous silica and largely crystalline hafnia", "design": {"dopant": "Li", "codopant": "Dy", "share": 50}, "added_cations_1e14_per_cm2": {"Dy": 3.63, "Li": 3.63}, "method": "Learned potentials made this structure. NEP89 quenched the two films, and PET-MAD relaxed them, and then, with every mass set to 25 u, melted the middle of the stack at 5000 K, held it at 3200 K for 4.5 ps, cooled it to 1400 K in 9 ps and then to 100 K, and relaxed it. r²SCAN in our DFT code at 500 eV (PAW, Γ point, dipole correction) then relaxed it for up to 12 steps, towards 0.12 eV/Å. Atoms tagged 0 stayed where the potentials put them, and those tagged 2 moved as one body. The undoped stacks' and crystalline oxides' values were calculated beforehand in our DFT code, with the same PAW files. A threshold shift is the vacuum step of a blank, which is the same stack with a layer of HfO₂, less this stack's. The learned potential is poor for open 4f shells, so it melted Y in place of Dy, and only the DFT relaxation tells the two apart. There Dy is trivalent, with its 4f electrons held in the core, so their levels are left out of the gap.", "check_against_measurements": "This method missed its check: for six elements, differences between mean shifts were 0.32 V off, where 0.25 was allowed and predicting no change gives 0.44. That supports a large change's direction, and not its size. The other quantities are unchecked. Measured with Dy alone, in other stacks: about −0.25 V from a 1 nm cap, of which an unknown share reached the interface (Van Elshocht et al., Journal of Vacuum Science and Technology B 27, 209, 2009). No measured shift was compared for Li.", "limits": "There is no silicon channel, gate metal or fixed charge, and the layer was put at the interface by hand. The potentials have no explicit long-range electrostatics. PET-MAD's energies favour large dipoles more than r²SCAN's do, so it probably exaggerates differences between layers. The slab's free faces can set its gap. The melt's height is fixed by an assumed volume for each oxide, which the added thickness mostly repeats.", "note": "This is one small glass. Its step scatters from glass to glass by 0.6 to 1.2 V, depending on the layer, so only the mean of many is a prediction. A state's shares are as our DFT code divides it among the atoms, and another division would give other shares.", "caution": "Some of these results are doubtful; see the notes after them.", "zero_of_the_shifts": "The blank only adds HfO₂ to HfO₂, which should shift nothing, yet its vacuum step lies 0.26 ± 0.05 V from that of the stack with no layer, for an unknown cause. So the zero of these shifts is unsure by about that much, and those from the blank were mostly more negative than the measured ones.", "threshold_shift_of_all_cells_V": {"mean": -0.614, "standard_error": 0.071, "cells": 128, "mean_from_the_stack_with_no_layer": -0.349}, "r2SCAN": {"vacuum_step_hafnia_less_silica_eV": -1.359, "slab_gap_eV": 4.219, "highest_filled_state_shares": {"O": 0.92, "Si": 0.01, "Hf": 0.04, "Li": 0.03, "Dy": 0.01}, "lowest_empty_state_shares": {"O": 0.39, "Si": 0.0, "Hf": 0.61, "Li": 0.0, "Dy": 0.0}, "threshold_shift_V": 0.069, "largest_force_left_eV_per_angstrom": 0.064, "dopants": {"Dy": {"effective_coordination_number": 5.44, "oxygen_bond_angstrom": 2.257, "share_of_its_oxygens_on_Si": 0.28, "share_of_its_oxygens_on_Hf": 0.72}, "Li": {"effective_coordination_number": 2.87, "oxygen_bond_angstrom": 1.909, "share_of_its_oxygens_on_Si": 0.42, "share_of_its_oxygens_on_Hf": 0.67}}, "Si_O_Si_bridges": 45, "oxygens_on_one_Si": 6, "O_O_bonds": 0}, "structure_from_the_learned_potentials": {"cell_angstrom": [10.5, 10.5, 28.0], "elements": "O O O Si O Si Si Si Si O O O Si O O Si O O Si O Si O O Si O Si O Si O Si O O O O O Si O O Si O Si O O O O O O Si O O O O O O O Si O Si Si Si Si O Si O O O O O Si O O O O Hf O Hf Hf O O O O O O O O O Hf Hf O O O Hf O Hf O O O O Hf O Hf O O O Hf O Hf Hf O O O O Hf Hf Hf O Hf Hf O Hf O O O Hf Hf Hf O O O Hf O Hf O O O O O O O O Hf O O O O Li Li O Li O O Dy Dy O Dy Li O O Dy O", "tags": "1010011110010111110000110000100011111101010100100001000111101011010101002212212212222111212111222221221121112122122111121111221212211121211112221111111111111111", "positions_angstrom": [[3.156, 5.574, 9.833], [8.64, 5.703, 7.56], [2.081, 9.748, 9.172], [5.654, 4.928, 6.75], [6.681, 10.021, 8.86], [5.354, 0.371, 8.644], [0.013, 4.833, 11.822], [3.872, 6.638, 10.813], [1.772, 4.925, 9.296], [6.353, 4.644, 8.197], [8.553, 8.902, 7.442], [1.475, 2.462, 12.539], [1.719, 0.686, 8.541], [8.194, 10.338, 12.452], [7.014, 4.545, 12.375], [9.444, 10.017, 11.43], [4.772, 0.999, 10.0], [0.263, 0.292, 11.838], [2.967, 1.622, 5.972], [2.766, 3.223, 5.661], [8.082, 9.222, 8.939], [2.188, 3.916, 8.03], [8.021, 7.812, 9.789], [1.525, 1.266, 11.488], [8.873, 7.211, 5.413], [7.969, 4.474, 8.407], [9.904, 9.843, 5.401], [2.728, 4.519, 6.615], [9.587, 5.988, 11.078], [0.227, 0.651, 5.942], [0.451, 7.987, 6.783], [4.494, 1.259, 5.479], [5.438, 6.144, 13.78], [9.084, 10.15, 9.857], [8.108, 4.138, 9.962], [3.325, 8.783, 8.822], [1.451, 1.597, 9.87], [7.498, 7.111, 12.318], [8.563, 2.838, 6.019], [2.931, 0.439, 11.766], [8.208, 5.837, 5.99], [7.363, 2.102, 11.619], [2.876, 1.287, 7.566], [6.866, 1.258, 14.273], [8.455, 3.114, 7.633], [5.592, 3.574, 5.885], [0.588, 5.406, 13.194], [9.53, 8.482, 6.229], [0.432, 0.506, 7.558], [6.58, 5.996, 5.942], [1.726, 0.815, 5.28], [3.072, 6.788, 12.197], [4.114, 5.325, 6.876], [0.811, 6.047, 8.569], [7.326, 1.817, 5.604], [8.674, 7.276, 11.179], [4.237, 10.172, 16.96], [4.406, 1.114, 11.568], [6.28, 5.977, 12.443], [1.43, 6.865, 7.317], [7.017, 0.959, 12.722], [1.761, 5.754, 6.166], [7.957, 3.602, 11.482], [0.992, 4.368, 10.59], [8.563, 4.352, 5.334], [3.986, 8.11, 10.124], [5.712, 1.647, 7.718], [4.394, 9.703, 8.035], [5.797, 2.002, 6.147], [9.62, 8.442, 11.824], [2.737, 7.598, 7.947], [9.898, 2.016, 5.638], [8.35, 3.031, 20.907], [9.824, 10.03, 22.291], [4.153, 6.491, 16.859], [9.826, 3.03, 22.291], [1.987, 8.28, 21.188], [6.98, 1.19, 19.038], [0.62, 4.778, 22.659], [3.1, 6.53, 20.904], [6.952, 4.845, 19.072], [5.821, 6.532, 20.71], [8.679, 1.282, 22.72], [3.428, 4.78, 22.718], [8.348, 6.534, 20.907], [4.432, 2.561, 12.236], [5.674, 3.061, 18.56], [3.379, 6.789, 14.123], [0.619, 8.281, 22.662], [7.278, 3.037, 17.181], [5.82, 10.031, 20.71], [5.556, 10.032, 18.586], [4.482, 1.352, 18.765], [0.462, 6.34, 18.61], [0.573, 3.03, 20.703], [5.868, 1.28, 22.666], [3.102, 3.031, 20.903], [8.679, 8.283, 22.72], [4.574, 3.029, 22.294], [9.768, 1.489, 18.569], [7.237, 1.282, 21.195], [3.426, 1.281, 22.717], [4.457, 4.799, 18.731], [9.056, 4.779, 15.581], [7.238, 4.781, 21.193], [5.382, 6.14, 11.108], [5.463, 6.594, 18.581], [0.48, 10.2, 18.572], [0.571, 10.029, 20.704], [6.813, 10.064, 16.784], [0.571, 6.531, 20.705], [8.68, 4.783, 22.719], [8.04, 8.287, 16.987], [7.235, 8.282, 21.197], [1.989, 4.779, 21.188], [9.294, 9.711, 17.644], [3.096, 4.757, 17.114], [3.119, 1.407, 17.183], [9.754, 4.535, 18.52], [4.571, 10.03, 22.294], [1.339, 8.271, 18.843], [9.32, 6.844, 17.622], [1.802, 4.751, 19.064], [8.174, 4.935, 17.312], [1.988, 1.281, 21.187], [9.824, 6.531, 22.291], [6.966, 8.321, 18.962], [5.868, 4.78, 22.664], [1.404, 6.077, 16.913], [4.571, 6.529, 22.294], [5.823, 3.03, 20.709], [8.256, 1.141, 17.22], [3.409, 1.311, 15.095], [1.819, 7.701, 14.944], [3.426, 8.28, 22.716], [1.565, 10.367, 16.901], [0.619, 1.281, 22.659], [1.74, 3.026, 16.977], [4.359, 3.089, 16.92], [4.385, 8.315, 18.734], [0.567, 3.02, 18.61], [3.099, 10.031, 20.904], [8.348, 10.032, 20.907], [5.867, 8.28, 22.669], [4.447, 8.363, 14.915], [8.323, 8.578, 13.508], [5.667, 6.793, 15.515], [6.808, 6.527, 16.961], [0.42, 0.564, 15.46], [1.805, 1.302, 19.053], [9.409, 1.529, 15.754], [5.129, 10.437, 14.936], [10.46, 6.42, 15.054], [3.083, 4.928, 14.968], [2.904, 8.378, 16.857], [8.849, 3.033, 14.8], [8.768, 7.996, 15.176], [5.556, 0.208, 12.382], [3.071, 3.041, 13.811], [9.441, 3.614, 12.132]]}, "structure_after_r2SCAN": {"cell_angstrom": [10.5, 10.5, 28.0], "elements": "O O O Si O Si Si Si Si O O O Si O O Si O O Si O Si O O Si O Si O Si O Si O O O O O Si O O Si O Si O O O O O O Si O O O O O O O Si O Si Si Si Si O Si O O O O O Si O O O O Hf O Hf Hf O O O O O O O O O Hf Hf O O O Hf O Hf O O O O Hf O Hf O O O Hf O Hf Hf O O O O Hf Hf Hf O Hf Hf O Hf O O O Hf Hf Hf O O O Hf O Hf O O O O O O O O Hf O O O O Li Li O Li O O Dy Dy O Dy Li O O Dy O", "tags": "1010011110010111110000110000100011111101010100100001000111101011010101002212212212222111212111222221221121112122122111121111221212211121211112221111111111111111", "positions_angstrom": [[3.194, 5.584, 9.782], [8.64, 5.703, 7.56], [2.13, 9.758, 9.167], [5.654, 4.928, 6.75], [6.681, 10.021, 8.86], [5.35, 0.354, 8.602], [0.086, 4.867, 11.776], [3.952, 6.653, 10.721], [1.8, 4.936, 9.275], [6.353, 4.644, 8.197], [8.553, 8.902, 7.442], [1.442, 2.482, 12.535], [1.719, 0.686, 8.541], [8.187, 10.324, 12.343], [7.041, 4.54, 12.356], [9.48, 10.019, 11.381], [4.716, 0.963, 9.937], [0.28, 0.295, 11.83], [2.967, 1.622, 5.972], [2.766, 3.223, 5.661], [8.082, 9.222, 8.939], [2.188, 3.916, 8.03], [8.043, 7.804, 9.757], [1.532, 1.284, 11.486], [8.873, 7.211, 5.413], [7.969, 4.474, 8.407], [9.904, 9.843, 5.401], [2.728, 4.519, 6.615], [9.673, 6.008, 11.014], [0.227, 0.651, 5.942], [0.451, 7.987, 6.783], [4.494, 1.259, 5.479], [5.509, 6.219, 13.685], [9.12, 10.149, 9.81], [8.165, 4.194, 9.959], [3.363, 8.794, 8.77], [1.44, 1.596, 9.867], [7.564, 7.095, 12.243], [8.563, 2.838, 6.019], [2.947, 0.484, 11.768], [8.208, 5.837, 5.99], [7.457, 2.125, 11.514], [2.876, 1.287, 7.566], [6.988, 1.33, 14.172], [8.455, 3.114, 7.633], [5.592, 3.574, 5.885], [0.703, 5.438, 13.121], [9.53, 8.482, 6.229], [0.432, 0.506, 7.558], [6.58, 5.996, 5.942], [1.726, 0.815, 5.28], [3.15, 6.838, 12.092], [4.114, 5.325, 6.876], [0.811, 6.047, 8.569], [7.326, 1.817, 5.604], [8.742, 7.276, 11.118], [4.328, 10.38, 16.774], [4.402, 1.179, 11.498], [6.334, 5.985, 12.359], [1.43, 6.865, 7.317], [7.086, 1.012, 12.628], [1.761, 5.754, 6.166], [8.013, 3.636, 11.463], [1.042, 4.346, 10.562], [8.563, 4.352, 5.334], [4.1, 8.117, 10.028], [5.712, 1.647, 7.718], [4.411, 9.701, 7.939], [5.797, 2.002, 6.147], [9.674, 8.446, 11.766], [2.737, 7.598, 7.947], [9.898, 2.016, 5.638], [8.514, 3.266, 20.628], [9.988, 10.265, 22.013], [4.296, 6.701, 16.608], [9.99, 3.265, 22.013], [2.151, 8.515, 20.91], [7.147, 1.417, 18.734], [0.784, 5.013, 22.381], [3.264, 6.765, 20.625], [7.124, 5.07, 18.798], [5.985, 6.767, 20.432], [8.843, 1.516, 22.442], [3.592, 5.015, 22.44], [8.512, 6.768, 20.629], [4.414, 2.665, 12.066], [5.849, 3.27, 18.286], [3.507, 6.958, 14.0], [0.783, 8.516, 22.384], [7.431, 3.27, 16.891], [5.984, 10.265, 20.432], [5.72, 10.262, 18.33], [4.635, 1.578, 18.538], [0.591, 6.576, 18.355], [0.737, 3.264, 20.425], [6.032, 1.515, 22.388], [3.266, 3.265, 20.625], [8.843, 8.517, 22.442], [4.738, 3.264, 22.015], [9.899, 1.751, 18.19], [7.401, 1.516, 20.917], [3.59, 1.516, 22.438], [4.623, 5.016, 18.497], [9.322, 4.971, 15.373], [7.402, 5.016, 20.915], [5.454, 6.119, 11.012], [5.628, 6.802, 18.317], [0.582, 10.449, 18.286], [0.735, 10.264, 20.426], [6.919, 10.262, 16.512], [0.735, 6.766, 20.426], [8.844, 5.018, 22.441], [8.17, 8.518, 16.732], [7.399, 8.517, 20.918], [2.153, 5.014, 20.91], [9.421, 9.958, 17.332], [3.235, 4.972, 16.913], [3.244, 1.629, 16.98], [9.901, 4.785, 18.262], [4.735, 10.265, 22.016], [1.478, 8.518, 18.579], [9.481, 7.089, 17.336], [1.955, 4.983, 18.793], [8.331, 5.156, 17.024], [2.152, 1.516, 20.909], [9.988, 6.766, 22.013], [7.139, 8.543, 18.698], [6.032, 5.014, 22.386], [1.579, 6.361, 16.694], [4.735, 6.764, 22.016], [5.987, 3.264, 20.431], [8.395, 1.386, 16.808], [3.496, 1.508, 14.896], [1.964, 7.953, 14.736], [3.59, 8.515, 22.438], [1.686, 10.582, 16.652], [0.783, 1.516, 22.381], [1.87, 3.26, 16.718], [4.496, 3.299, 16.69], [4.556, 8.519, 18.496], [0.69, 3.257, 18.341], [3.263, 10.266, 20.626], [8.512, 10.266, 20.629], [6.031, 8.515, 22.391], [4.619, 8.543, 14.704], [8.228, 8.609, 13.339], [5.784, 7.033, 15.319], [6.966, 6.739, 16.692], [0.627, 0.719, 15.137], [1.934, 1.539, 18.784], [9.625, 1.746, 15.409], [5.2, 10.606, 14.775], [10.614, 6.692, 14.876], [3.145, 5.115, 14.802], [3.009, 8.579, 16.69], [9.547, 3.349, 14.392], [8.898, 8.179, 14.932], [5.589, 0.33, 12.31], [3.094, 3.226, 13.665], [9.486, 3.682, 12.147]]}, "notes_on_the_results": {"known_limit": "Where our DFT code holds a lanthanide's 4f shell in the core, it uses pslibrary's PAW files with an added f projector. That projector was set by agreement with VASP, so a repeat in VASP isn't wholly independent. "}, "run_times": ["melt and quench of 2 cells with the learned potential PET-MAD, 64 runs (160 atoms): 2,082 to 7,195 s each on 4 vCPUs (AMD EPYC, Intel Xeon).", "r²SCAN relaxation in our DFT code, 128 runs (160 atoms): 103 to 866 s each on 16 vCPUs (AMD EPYC, Intel Xeon).", "HSE06 single point in our DFT code, 4 runs (160 atoms): 633 to 886 s each on 16 vCPUs (AMD EPYC, Intel Xeon)."]}